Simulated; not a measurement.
{"formula": "CaZnOS", "space_group": "Cmc2_1", "property": "piezoelectric response", "method": {"name": "r²SCAN, from the Berry phases and stresses of strained cells, the Born charges and the vibrations at Γ, at 0 K", "program": "dft", "known_error": "In our tests of r²SCAN on three crystals like wurtzite, d₃₃ was 2 to 20% from the measured one, and a soft crystal's coefficients, or those whose electrons' and atoms' parts largely cancel, can be much further off."}, "notes": ["The coefficients are the independent ones of one domain, in Voigt's notation, with x along a and y in the plane of a and b. e is for a held strain, and d for a free crystal. Both change sign in the inverted crystal.", "The remaining notes are on the crystal's structure and ground state.", "The gap in r²SCAN is typically 20 to 30% too narrow, by our tests."], "structure": {"cell": {"a": 3.75, "b": 13.137, "c": 5.711}, "sites": [["Ca", "4a", 0, 0.1581, 0], ["Zn", "4a", 0, 0.4357, 0.0911], ["O", "4a", 0, 0.4348, 0.4376], ["S", "4a", 0, 0.1671, 0.495]], "relaxed_in": "r²SCAN", "starting_structure": "a calculated one from the Open Quantum Materials Database"}, "values": {"largest_longitudinal_e_C_per_m2": 0.31, "largest_longitudinal_d_pC_per_N": 4.3, "largest_shear_d_pC_per_N": 9.1, "size_of_hydrostatic_d_pC_per_N": 0.6, "largest_longitudinal_g_mV_m_per_N": 51.0, "largest_thickness_coupling_k2_percent": 0.9, "largest_shear_thickness_coupling_k2_percent": 3.3, "largest_clamped_film_e31f_C_per_m2": 0.45, "largest_harvesting_figure_GPa": 2.5, "e_C_per_m2": {"e15": -0.24, "e24": -0.31, "e31": -0.17, "e32": -0.3, "e33": 0.31}, "d_pC_per_N": {"d15": -8.0, "d24": -9.1, "d31": -0.5, "d32": -3.4, "d33": 3.3}, "elastic_constants_GPa": {"C11": 145, "C12": 62.7, "C13": 34.5, "C22": 124, "C23": 46.1, "C33": 145, "C44": 34.1, "C55": 29.7, "C66": 43.4}}, "ground_state": {"method": "r²SCAN", "program": "dft", "energy_above_hull_meV_per_atom": 24, "magnetic_order": "none"}, "notes_on_the_results": {"notes": ["The longitudinal e is largest in size along (x, y, z) = (0.00, 0.87, 0.50), at −0.31 C/m². Of that, +0.16 comes from the electrons with the atoms held, and −0.47 from the atoms' shifts.", "A plate's most nearly longitudinal thickness vibration has a coupling k² of up to 0.9%, with the plate's normal along (x, y, z) = (0.00, 0.87, 0.50). Along it, the static permittivity with the cell held is 9.2, and the stiffness against stretching is 121 GPa. A shear thickness vibration's k² is up to 3.3%, with the normal along b. Its motion is along (x, y, z) = (0.00, 0.00, 1.00), with an e of 0.31 C/m² in size and a stiffness at zero field of 34.1 GPa. The static permittivity along that normal is 9.3.", "In a film that its substrate holds in the plane, the transverse coefficient e₃₁,f, which is the charge on its faces for a stretch in the plane, is up to 0.45 C/m² in size, with the film's normal along (x, y, z) = (0.00, 0.89, 0.46). With that normal, e₃₁,f is +0.45 C/m² for a stretch along (x, y, z) = (0.00, −0.46, 0.89), against +0.05 for one across that. Of the +0.45, −0.33 comes from the electrons with the atoms held, and +0.78 from the atoms' shifts. The harvesting figure e₃₁,f²/ε is up to 2.5 GPa, with the normal along (x, y, z) = (0.00, 0.88, 0.47), where the film's relative permittivity is 9.3.", "In size, the largest longitudinal d is 4.3 pC/N, along (x, y, z) = (0.00, 0.86, 0.52). The largest voltage coefficient g of a plate with electrodes on its faces, which is d over the free crystal's permittivity, both along its normal, is 51.0 mV m/N, along (x, y, z) = (0.00, 0.85, 0.52). The largest shear coefficient of any cut is 9.1 pC/N in size, with the field along b, and the shear in a plane that contains the field. The hydrostatic coefficient, which is the polarisation that an equal pressure on all sides gives, is 0.6 pC/N in size. For a field along the polar axis, in whichever sense gives the larger result, the least of the three principal strain coefficients is −3.3 pC/N.", "The remaining notes are on the crystal's structure and ground state.", "Another structure of this formula, one from the Materials Project in space group P6_3mc, lies 19 meV per atom below the crystal."]}, "run_times": {"this_property": ["r²SCAN DFPT Γ-point phonons, permittivity and Born charges with their ground state (8 atoms, 72 k-points, further k-points of its own for the field's response): 49 s on 16 vCPUs (Intel Xeon).", "r²SCAN single point with Berry-phase polarisation, 7 runs (8 atoms, 245 k-points): 17 to 24 s each on 4 vCPUs (Intel Xeon), summing to 2.6 min.", "Together these used 23 vCPU-minutes."]}}